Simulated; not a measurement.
{"formula": "BiAlTe3", "space_group": "P2_1/m", "property": "spin–orbit splittings at the band edges", "method": {"name": "r²SCAN with spin–orbit coupling", "program": "dft", "known_error": "In our tests on 11 semiconductors with no atom heavier than tellurium, r²SCAN's split-off energies were typically 5% under the measured ones (in Carrier and Wei, arXiv:cond-mat/0403409), while its gaps are usually too narrow, and its spin splittings have had only one test against measurement (Sakano et al., arXiv:1205.3005)."}, "notes": ["The bands, and so the gap, were made self-consistent with spin–orbit coupling, with no atom moved.", "The crystal has an inversion, which with time reversal keeps every level twofold, so no band's spins are split.", "Coordinates of k are in the reciprocal axes of the conventional cell.", "The remaining notes are on the crystal's structure and ground state.", "The ground state's two gaps alone don't show whether spin–orbit coupling has inverted the bands.", "Without spin–orbit coupling, the gap in r²SCAN+rVV10 of a compound of Pb, Bi or Po can be far wider than the real one, as it is in PbTe and Bi₂Te₃.", "With spin–orbit coupling a gap in r²SCAN+rVV10 is usually too narrow, unless the bands are inverted, so it needn't be nearer the real one than the gap without."], "caution": "Some of these results are doubtful; see the notes after them.", "structure": {"cell": {"a": 8.189, "b": 4.144, "c": 10.801, "beta": 91.36}, "sites": [["Bi", "2e", 0.2114, 0.25, 0.0672], ["Al", "2e", 0.4517, 0.25, 0.6162], ["Te", "2e", 0.0098, 0.25, 0.8193], ["Te", "2e", 0.5026, 0.25, 0.8487], ["Te", "2e", 0.7193, 0.25, 0.4773]], "relaxed_in": "r²SCAN+rVV10", "starting_structure": "a calculated one from the Alexandria database"}, "values": {"r²SCAN_gap_without_the_coupling_eV": 0.43, "r²SCAN_gap_with_the_coupling_eV": 0.11, "valence_top_at": "near k = (0.1, 0, −0.48)", "conduction_bottom_at": "Γ", "valence_spin_splitting_meV": 0, "valence_spin_splitting_coefficient_α_eV_Å": 0, "conduction_spin_splitting_meV": 0, "conduction_spin_splitting_coefficient_α_eV_Å": 0}, "ground_state": {"method": "r²SCAN+rVV10", "program": "dft", "energy_above_hull_meV_per_atom": 99, "magnetic_order": "none"}, "notes_on_the_results": {"notes": ["In so narrow a gap the coupling may have inverted the bands, which this calculation doesn't check.", "Without the coupling, neither edge is a threefold level that lies clear of the other bands, so no split-off energy is given."]}, "run_times": {"this_property": ["r²SCAN single point, 2 runs (10 atoms): 11 s (30 k-points) and 23 s (120 k-points) on 4 vCPUs (AMD EPYC).", "r²SCAN single point with band energies (10 atoms, 72 k-points, bands at 118 k-points): 13 s on 16 vCPUs (AMD EPYC).", "r²SCAN single point with band energies (10 atoms, 72 k-points, bands at 16 k-points): 18 s on 4 vCPUs (AMD EPYC).", "r²SCAN+SOC single point with band energies (10 atoms, 40 k-points, with a search for the band edges over many further k-points): 26 s on 16 vCPUs (AMD EPYC).", "Together these used 14 vCPU-minutes."]}}